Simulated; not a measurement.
{"formula": "CaTa2Rh3", "space_group": "P4/mmm", "property": "Bader charges", "method": {"name": "r²SCAN, with Bader's analysis of the density", "program": "our DFT code", "known_error": "In our tests on over 100 crystals, our DFT code's and VASP's mean charges of an element differed by 0.01 e in the median, and by about 0.3 e at most, in perchlorates, where our DFT code's match a calculation with all the electrons."}, "notes": ["Sites are numbered by element in the order of the structure's list, and are given only where an element's atoms differ by 0.05 e or more.", "A Bader charge is not an oxidation state: in a salt it's usually smaller, and in an alloy it also counts how the atoms share the space.", "Our own script averages the atoms' charges, and gives any maximum of the density on a bond between two like atoms of a non-metal or metalloid to those atoms.", "Electrons between the atoms, as in an electride, count as an atom's unless the density has a maximum there.", "The values leave out spin–orbit coupling."], "structure": {"cell": {"a": 3.163, "c": 10.627}, "sites": [["Ca", "1a", 0, 0, 0], ["Ta", "2g", 0, 0, 0.344], ["Rh", "1d", 0.5, 0.5, 0.5], ["Rh", "2h", 0.5, 0.5, 0.2153]], "relaxed_in": "r²SCAN", "starting_structure": "a calculated one from the Alexandria database"}, "values": {"mean_charges_e": {"Ca": 1.3, "Ta": 1.39, "Rh": -1.36}, "charges_of_unlike_sites_e": {"Rh1": -1.2, "Rh2": -1.44}, "mean_basin_volumes_Å3": {"Ca": 13.9, "Ta": 13.4, "Rh": 21.9}}, "ground_state": {"method": "r²SCAN", "program": "our DFT code", "energy_above_hull_meV_per_atom": 66, "magnetic_order": "none"}, "run_times": {"this_property": ["Our DFT code, r²SCAN single point with Bader charges (6 atoms, 864 k-points): 17 s on 4 vCPUs (AMD EPYC)."]}}